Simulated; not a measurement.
{"formula": "Sr4In2N", "space_group": "I4_1/amd", "property": "relaxed structure and formation energy", "method": {"name": "r²SCAN", "program": "dft", "known_error": "On alloys and other crystals with few anions or none in our tests, it missed measured formation enthalpies by 0.05 eV per atom and volumes by 1.5% on average."}, "notes": ["A learned potential took the relaxation's first steps, and DFT finished it. No distortion of lower symmetry was looked for, except any that an order of spins or orbitals brings, so the crystal may be unstable against one.", "The hull is built from a list of measured and predicted phases of these elements, in the same method. Most of those were relaxed by a learned potential and then loosely by DFT, which in a few left the potential's cell as it was.", "The states at the Fermi level are averaged over about 0.1 eV.", "A label such as Sr1 counts that element's sites, in the structure's order.", "Our list of phases has no other structure of this formula, so none was compared."], "structure": {"origin_choice": 2, "cell": {"a": 5.239, "c": 30.684}, "sites": [["Sr", "8e", 0, 0.25, 0.1253], ["Sr", "8e", 0, 0.25, 0.793], ["In", "8e", 0, 0.25, 0.2835], ["N", "4a", 0, 0.75, 0.125]], "relaxed_in": "r²SCAN", "before_relaxation": {"source": "a calculated one from the Materials Project", "space_group": "I4_1/amd", "origin_choice": 2, "cell": {"a": 5.25, "c": 30.662}, "sites": [["Sr", "8e", 0, 0.25, 0.1251], ["Sr", "8e", 0, 0.25, 0.7928], ["In", "8e", 0, 0.25, 0.2836], ["N", "4a", 0, 0.75, 0.125]]}}, "values": {"formation_energy_eV_per_atom": -0.647, "energy_above_hull_meV_per_atom": 0, "cohesive_energy_eV_per_atom": 3.04, "band_gap_eV": 0.0, "states_at_fermi_level_per_eV_per_atom": 0.42, "unenhanced_sommerfeld_coefficient_mJ_per_K2_per_mol_of_atoms": 0.98, "density_g_per_cm3": 4.69, "volume_Å3_per_atom": 30.08, "magnetic_order": "none", "dimensions_of_bonding": 3, "is_polar": false, "nearest_neighbours_Å": {"Sr–N": 2.52, "In–In": 3.33}, "neighbours": {"Sr1": "2 N at 2.62 Å (180° apart), 8 Sr (2 at 3.63, 2 at 3.64 and 4 at 3.70 Å) and 4 In (2 at 3.83 and 2 at 3.85 Å)", "Sr2": "1 N at 2.52 Å, 6 In (2 at 3.52 and 4 at 3.72 Å) and 6 Sr (2 at 3.63, 2 at 3.64 and 2 at 3.72 Å)", "In": "2 In at 3.33 Å and 10 Sr at 3.52 to 3.85 Å [cuboctahedron]", "N": "6 Sr (2 at 2.52 and 4 at 2.62 Å) [NSr₆ octahedron]"}, "lowest_mixture_of_other_formulas": [{"formula": "Sr7In3N2", "space_group": "Cmmm", "share_of_atoms": 0.612, "formation_energy_eV_per_atom": -0.63, "structure_is_from": "Alexandria"}, {"formula": "Sr6In5N", "space_group": "R-3c", "share_of_atoms": 0.245, "formation_energy_eV_per_atom": -0.624, "structure_is_by_analogy": true}, {"formula": "Sr9In3N2", "space_group": "P-3m1", "share_of_atoms": 0.143, "formation_energy_eV_per_atom": -0.578, "structure_is_by_analogy": true}], "energy_above_that_mixture_meV_per_atom": -25}, "measured": ["Measured: density 4.69 g/cm³ (tetragonal, calculated from X-ray cell)."], "notes_on_the_results": {"notes": ["The formation energy is relative to fcc Sr (ferromagnetic in r²SCAN, unlike the real metal; the moments lower it by about 8 meV per atom), tetragonal In and N₂ molecules.", "The relaxed crystal is itself among the listed phases, one from the Materials Project, and the Materials Project or the COD lists a sample in its space group.", "Weak moments appear on a coarse mesh of k-points, but not on the finest."]}, "run_times": {"relaxation_and_ground_state": ["r²SCAN single point, 6 runs (14 atoms): from 9 s (100 k-points, light settings) to 85 s (100 k-points, spin-polarised, light settings) on 4 vCPUs (AMD EPYC), summing to 4.4 min.", "r²SCAN single point, 6 runs (spin-polarised): from 11 s (14 atoms, 128 k-points, light settings) to 1.8 min (28 atoms, 100 k-points, light settings) on 16 vCPUs, summing to 4.4 min.", "r²SCAN relaxation (14 atoms, 100 k-points, spin-polarised, 6 steps): 46 s on 16 vCPUs (AMD EPYC).", "r²SCAN single point with band energies (14 atoms, 128 k-points, bands at 91 k-points): 34 s on 16 vCPUs (Intel Xeon).", "Together these used 1.8 vCPU-hours."]}}